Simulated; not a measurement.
{"formula": "Ba3Hf2ZrO9", "space_group": "P-3m1", "property": "band gap under pressure", "method": {"name": "r²SCAN, from cells of slightly less and more volume with the shape and atoms relaxed, at 0 K", "program": "dft", "known_error": "In our tests of r²SCAN on nine mostly stiff crystals without moments, the gap's dE/d ln V was on average 1.0 eV from the measured one and its dE/dP 7 meV per GPa, though a soft crystal's error per GPa can be many times that."}, "notes": ["The slopes leave out spin–orbit coupling, which can change them.", "The remaining notes are on the crystal's structure and ground state.", "The gap in r²SCAN is typically 20 to 30% too narrow, by our tests."], "values": {"gap_slope_with_pressure_meV_per_GPa": 15.0, "gap_slope_with_log_volume_eV": -2.53, "least_direct_gap_slope_with_log_volume_eV": -1.16, "hydrostatic_bulk_modulus_GPa": 169}, "structure": {"cell": {"a": 5.92, "c": 7.251}, "sites": [["Ba", "1a", 0, 0, 0], ["Ba", "2d", "1/3", "2/3", 0.3336], ["Hf", "2d", "1/3", "2/3", 0.8344], ["Zr", "1b", 0, 0, 0.5], ["O", "3e", 0.5, 0, 0], ["O", "6i", 0.1674, 0.8326, 0.6676]], "relaxed_in": "r²SCAN", "starting_structure": "a calculated one from the Alexandria database"}, "ground_state": {"method": "r²SCAN", "program": "dft", "energy_above_hull_meV_per_atom": 0, "band_gap_eV": 4.01, "band_gap_with_spin_orbit_eV": 3.95, "magnetic_order": "none"}, "notes_on_the_results": {"notes": ["With 2% less and more volume (steps of 0.02 in ln V), and the shape and atoms relaxed, the pressure changes by +3.52 and −3.22 GPa, which is a bulk modulus of 169 GPa. Each 1% of volume changes a by 0.33% and c by 0.33%.", "The r²SCAN gap changes by +50 meV when squeezed and by −51 meV when stretched, so dE/d ln V is −2.53 eV and dE/dP is 15.0 meV per GPa.", "The least direct gap changes by +21 meV when squeezed and by −25 meV when stretched, so its dE/d ln V is −1.16 eV and its dE/dP is 6.9 meV per GPa."]}, "run_times": {"this_property": ["r²SCAN relaxation in a fixed cell, 5 runs (15 atoms, 240 k-points): from 10 s (2 steps) to 14 s (4 steps) on 16 vCPUs (AMD EPYC), summing to 60 s.", "r²SCAN single point with band energies, 3 runs (15 atoms, 4×4×4 k-mesh, bands at 36 k-points): 20 to 22 s each on 4 vCPUs (AMD EPYC), summing to 63 s.", "Together these used 20 vCPU-minutes."]}}